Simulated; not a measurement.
{"title": "HCl splitting its H–Cl bond, from starts over ZrCl₃ and O, on bare monoclinic ZrO₂(001) (after 3 HCl)", "sort": "a cation's further halogenation", "process": "chemical etching, by neutral molecules or atoms in a vacuum, with no ions, light or solvent", "equation": "*ZrCl₃ + *O + HCl(g) → *ZrCl₃–Cl + *O–H", "notation": "A star marks an atom that is bound to the rest of the solid, a dot a dangling bond, and (g) one molecule or atom in the gas. A cation is written with every halogen that touches it, shared ones included, and without its other anions, so that isn't its valence.", "surface": "bare monoclinic ZrO₂(001). The surface had already been through *Zr + *O + HCl(g) → *Zr–Cl + *O–H. Then came *ZrCl + *O + HCl(g) → *ZrCl–Cl + *O–H. Then came *ZrCl₂ + *O + HCl(g) → *ZrCl₂–Cl + *O–H. Each earlier step gave the lowest such product that a search found, whatever its barrier.", "molecules": ["HCl, hydrogen chloride"], "series": [{"series": "A molecule parts over two of the surface's atoms (the etchant: HCl; the proton's relay: none; the earlier steps: 3 × HCl on one cation; the atoms to which its halves are drawn: a cation and O)", "what_changes": "the surface and its site", "here": "bare monoclinic ZrO₂(001); Zr and O"}, {"series": "A molecule parts over two of the surface's atoms (the etchant: HCl; the proton's relay: none; the surface: bare monoclinic ZrO₂(001); the atoms to which its halves are drawn: Zr and O; the earlier steps' gas: HCl)", "what_changes": "the number of earlier steps on that atom", "here": "3"}, {"series": "A molecule parts over two of the surface's atoms (the etchant: HX; the proton's relay: none; the surface: bare monoclinic ZrO₂(001); the earlier steps: 3 × HX on one Zr; the atoms to which its halves are drawn: Zr and O)", "what_changes": "the halogen X", "here": "Cl"}], "method": {"slab": "The slab was cut from the bulk crystal, with 4 trilayers, of which the lowest is held. Its back is bare and relaxed. For this record DFT relaxed all but the 24 held atoms of the slab's 102 (Zr₃₂H₃O₆₄Cl₃), in a periodic cell of 10.26 by 10.46 Å at 90° (1.07 nm²) that is 27.5 Å high. The cell's sides and the held atoms' places were set beforehand, with our DFT code, another plane-wave PAW code.", "dft": "Plane-wave PAW DFT in VASP 6.6.1, with a cutoff of 500 eV, the Γ point alone, Gaussian smearing of 0.01 eV and a dipole correction. Each gas is one molecule in a box, at the same cutoff. The PAW datasets are VASP's Cl_h, H_GW, O_GW_new and Zr_sv_GW, whose projectors are applied in real space on slabs. Structures were converged on r²SCAN+rVV10's own forces, to 0.03 eV/Å unless a doubt says otherwise, by our optimiser, in which a learned potential only chooses the next point. Each energy is then a single point from a fresh start, with its total moment held at a whole number. Where a closed shell on a slab had orbitals that polarise easily, or a narrow gap, a start with opposed moments was tried too, and a triplet if that won, if the gap was narrow or, in r²SCAN+rVV10, if one atom had filled and empty levels close together. A molecule with a small gap was tried at other total moments. Other methods began from r²SCAN+rVV10's moments, and on a slab kept an open shell's total. The lowest state is given, and that search can miss a lower one. The values in HSE06-D3(BJ), rev-vdW-DF2 and RPBE are such single points on r²SCAN+rVV10's structures, and not those methods' own minima or saddles. RPBE has no dispersion term, so can put a state that dispersion binds, as it does a large adsorbed molecule, far too high. Short launches in RPBE start each run, seed its spins, and print the charges of r²SCAN+rVV10's orbitals, which they then hold still. Their energies and forces, of which VASP can warn, aren't used. HSE06's exact exchange is on VASP's coarser grid (PRECFOCK = Fast), which by an estimate puts about 1% of such cases off by 0.02 to 0.05 eV, or over 10% of a small value.", "search": "Paths were searched with the potential PET-MAD (PET-MAD-S 1.6, learned from r²SCAN without spin), with D3(BJ) added. From 6 choices of reacting atoms it relaxed 98 poses with the bonds half made, tried to climb from 11 of them to saddles, and drove the bonds from 26 other starts, and found 14 paths, repeats included. The choices were of these sorts: over two bonded atoms; over two atoms that aren't bonded. 3 of the lowest paths were then tried in DFT. The record gives one that runs downhill from the gas if there is one, and otherwise the lowest, preferring those without side reactions. Each saddle has a negative curvature in DFT, and was followed down on both sides. A lower path, or another reaction altogether, may exist. Any barrier between the gas and the path's start wasn't searched for in DFT. Beside those counts, a second search from 23 new starts, with another learned potential, offered DFT no further path.", "zero_point_terms": "They are harmonic, from the vibrations of 5 atoms at and around the reacting bonds, with all the others held. DFT's are from central differences of 0.03 Å, which soften the turning of an X–H, so that a free H₂'s or HF's reads up to about 200i cm⁻¹. "}, "known_errors": ["This sort of step hasn't been checked against measurements. Where 17 saddles from the same search were set against experiments, mostly for small molecules on silicon and metals, r²SCAN+rVV10's energy from the gas was off by 0.38 eV on average (70% of their mean size), and too low in 16. These checks, and any counts of repeated searches, are from calculations in our DFT code, another code. The quickest 26 of 28 steps that were searched afresh in both codes had the same sort of outcome, though in one a search found only a part of the path. Their r²SCAN+rVV10 barriers and other energies differed by a mean 0.018 eV (under 2%), and by at most 0.05 eV but for two reaction energies (0.13 and 0.28 eV), whose searches probably found different products. The other 2 weren't compared.", "In a random 44 steps with a whole barrier, a harder search from another seed moved that by a mean 0.04 eV (3%), and lowered no highest saddle by over 0.05 eV, but in two it found only a barrier 0.3 or 0.5 eV (5 or 48%) higher. Of eight with a partial or stray path, it lowered one by 1.05 eV (75% of those barriers' mean). Of 11 with no barrier, it gave a saddle in one. ", "Energies are electronic ones, extrapolated to no smearing, with no zero-point, thermal or entropy terms and no spin–orbit coupling. They hold for this slab and coverage, and the slab's size wasn't varied for this case.", "A surface that earlier steps prepared may not be in its lowest form. "], "doubts": ["Some of these results are doubtful; see the notes after them."], "reacting_bonds": {"mechanism_searched": "The molecule's Cl goes to Zr. Its H is drawn towards O, but may end elsewhere.", "site_and_mechanism": "over two bonded atoms", "bonds_to_form": ["Zr81–Cl103"], "bonds_to_break": ["Cl103–H104"], "pairs_that_the_search_drew_together": ["O93–H104"], "bonds_free_to_break_or_stay": ["Zr81–O93"]}, "outcome": "No stable product was found. The atoms had to be dragged into the product's bonding, and fell out of it when they were let go. Any saddle among the states only leads to an intermediate on the way.", "values": [{"quantity": "barrier", "definition": "The step has no stable product, and so no barrier.", "eV": null}, {"quantity": "adsorption energy", "definition": "The energy of the adsorbed complex less that of the reactants apart. It's negative where the gas binds, before it reacts. Only places near the reacting sites were searched.", "eV": {"r²SCAN+rVV10": -0.42, "HSE06-D3(BJ)": -0.4, "rev-vdW-DF2": -0.35, "RPBE": 0.09}, "agreement": "The slab's 3 methods with dispersion agree on the sign, and span 0.07 eV, or 17% of r²SCAN+rVV10's value. RPBE, without dispersion, has the opposite sign to r²SCAN+rVV10.", "zero_point_term_to_add_eV": {"r²SCAN+rVV10": 0.05}}], "notes": ["No rate is given, since the barrier or the vibrations that were calculated don't support one."], "states": {"about": "All of these are r²SCAN+rVV10's, unless a key names another method. An atom's number is its place in the cell, and a bonded neighbour is any atom within about 1.3 times the sum of the covalent radii, which at a saddle can be a mere contact. Energies count from the surface before the step, with any arriving gas far away. An imaginary wavenumber is from DFT's curvature along a direction that the optimiser's model gave, so its size is roughly a lower limit. Stiff vibrations are the harmonic ones above 1300 cm⁻¹, of the atoms around the reacting bonds alone. A slab's gap and edges are those of the whole thin slab at its k-points, surface states and underside included, so they aren't the material's own. Where a molecule has no bound empty level, its LUMO is a state of its box. The dipole is the whole cell's, and is positive where its positive end is on top. Bader's charges are from VASP's smooth valence density, in basins that critic2 found, and in tests lay up to 0.23 e from those of our DFT code (about 6% of Si's, and 10% of H's). ", "in_order": [{"state": "the surface before the step", "is": "a minimum", "lengths_Å": {"Zr81–O93": 1.98}, "bonded_neighbours_Å": {"Zr81": "O93 1.98, O79 2.06, O69 2.20, O73 2.22, O65 2.60, Cl97 2.73, Cl99 2.76, Cl101 2.88", "O93": "Zr85 1.95, Zr81 1.98"}, "bader_charges_e": {"Zr81": 2.61, "O93": -1.2}, "gap_eV": {"r²SCAN+rVV10": 3.95, "HSE06-D3(BJ)": 4.95}, "band_edges_from_the_vacuum_eV": {"r²SCAN+rVV10": {"highest_filled": -7.73, "lowest_empty": -3.78}, "HSE06-D3(BJ)": {"highest_filled": -8.39, "lowest_empty": -3.43}}, "dipole_e_Å": -0.24, "angles_deg": {"Zr81–O93–Zr85": 117}}, {"state": "the arriving gas", "is": "a molecule of HCl", "lengths_Å": {"Cl103–H104": 1.28}, "stiff_vibrations_per_cm": [2979], "bonded_neighbours_Å": {"Cl103": "H104 1.28", "H104": "Cl103 1.28"}, "bader_charges_e": {"Cl103": -0.3, "H104": 0.3}, "homo_lumo_gap_eV": {"r²SCAN+rVV10": 7.79, "HSE06-D3(BJ)": 8.3}}, {"state": "the adsorbed complex", "is": "a minimum off the path, the lowest that was found with the gas whole, which may lie at another site", "energy_eV": -0.42, "lengths_Å": {"Cl103–H104": 1.34, "Cl103–Zr83": 3.09, "H104–Cl99": 1.93}, "stiff_vibrations_per_cm": [2147], "bonded_neighbours_Å": {"Zr83": "O95 2.03, O77 2.08, O75 2.16, O91 2.17, O89 2.22, O67 2.27, O71 2.35, Cl103 3.09", "Cl99": "Zr86 2.54", "Cl103": "H104 1.34, Zr83 3.09", "H104": "Cl103 1.34"}, "bader_charges_e": {"Zr83": 2.68, "Cl99": -0.65, "Cl103": -0.43, "H104": 0.39, "sum over the atoms from the gas": -0.04}, "gap_eV": {"r²SCAN+rVV10": 3.95, "HSE06-D3(BJ)": 4.95}, "dipole_e_Å": -0.3, "other_bonds_since_the_reactants": "Zr83–Cl103 formed, and Zr81–Cl99 parted"}, {"state": "the path's start", "is": "a minimum", "energy_eV": -1.42, "lengths_Å": {"Zr81–Cl103": 4.86, "Cl103–H104": 2.56, "O93–H104": 0.98, "Zr81–O93": 2.09}, "stiff_vibrations_per_cm": [3547], "bonded_neighbours_Å": {"Zr81": "O79 2.05, O93 2.09, O73 2.12, O69 2.15, O65 2.18, Cl97 2.58, Cl99 2.76", "O93": "H104 0.98, Zr81 2.09, Zr85 2.12", "Cl103": "Zr85 2.58, Zr82 2.79", "H104": "O93 0.98"}, "bader_charges_e": {"Zr81": 2.65, "O93": -1.35, "Cl103": -0.68, "H104": 0.68, "sum over the atoms from the gas": -0.01}, "gap_eV": {"r²SCAN+rVV10": 3.73, "HSE06-D3(BJ)": 4.72}, "dipole_e_Å": -0.34, "other_bonds_since_the_reactants": "Zr82–Cl103 and Zr85–Cl103 formed, and O68–Zr85 and Zr81–Cl101 parted"}, {"state": "the saddle", "is": "a saddle", "energy_eV": -1.36, "lengths_Å": {"Zr81–Cl103": 4.74, "Cl103–H104": 2.55, "O93–H104": 0.97, "Zr81–O93": 2.08}, "angles_deg": {"H104–Cl103–Zr81": 26, "O93–Zr81–Cl103": 18}, "stiff_vibrations_per_cm": [3601], "bonded_neighbours_Å": {"Zr81": "O79 2.01, O93 2.08, O73 2.10, O69 2.15, O65 2.15, Cl97 2.54", "O93": "H104 0.97, Zr81 2.08, Zr85 2.14", "Cl103": "Zr85 2.56, Zr82 2.80", "H104": "O93 0.97"}, "bader_charges_e": {"Zr81": 2.66, "O93": -1.37, "Cl103": -0.68, "H104": 0.7, "sum over the atoms from the gas": 0.02}, "gap_eV": {"r²SCAN+rVV10": 3.68, "HSE06-D3(BJ)": 4.66}, "dipole_e_Å": -0.42, "other_bonds_since_the_reactants": "Zr82–Cl103 and Zr85–Cl103 formed, and O68–Zr85 and Zr81–Cl101 parted"}, {"state": "intermediate 1", "is": "a minimum", "energy_eV": -1.49, "lengths_Å": {"Zr81–Cl103": 4.35, "Cl103–H104": 2.67, "O93–H104": 0.97, "Zr81–O93": 2.12}, "stiff_vibrations_per_cm": [3736], "bonded_neighbours_Å": {"Zr81": "O79 2.01, O93 2.12, O69 2.15, O73 2.16, O65 2.17, Cl97 2.56, Cl101 2.81", "O93": "H104 0.97, Zr81 2.12, Zr85 2.18", "Cl103": "Zr85 2.52, Zr82 2.85", "H104": "O93 0.97"}, "bader_charges_e": {"Zr81": 2.64, "O93": -1.34, "Cl103": -0.68, "H104": 0.67, "sum over the atoms from the gas": -0.01}, "gap_eV": {"r²SCAN+rVV10": 3.52, "HSE06-D3(BJ)": 4.5}, "dipole_e_Å": -0.35, "other_bonds_since_the_reactants": "Zr82–Cl103 and Zr85–Cl103 formed, and Zr81–Cl99 parted"}, {"state": "the path's end", "is": "no minimum, but the point to which the atoms were dragged", "energy_eV": -0.68, "lengths_Å": {"Zr81–Cl103": 3.18, "Cl103–H104": 2.81, "O93–H104": 0.97, "Zr81–O93": 2.14}, "other_bonds_since_the_reactants": "Zr82–Cl103 and Zr85–Cl103 formed, and Zr81–Cl99 parted"}]}, "structures": {"about": "Positions in Å of the reacting groups and the atoms that hold them, with the vacuum along +z. The minima and saddles are r²SCAN+rVV10's. The slab is periodic in its plane, so two bonded atoms may be printed a cell apart.", "the path's start": "Zr81 1.84 2.69 14.74; Zr82 1.71 -2.55 14.89; Zr85 4.17 0.00 15.15; O93 2.49 1.07 15.90; Cl103 3.10 -1.42 17.02; H104 2.04 0.90 16.75", "the saddle": "Zr81 1.79 2.67 14.71; Zr82 1.70 -2.53 14.88; Zr85 4.16 0.04 15.15; O93 2.71 1.35 16.02; Cl103 3.02 -1.28 17.02; H104 2.27 1.14 16.86"}, "notes_on_the_results": {"doubts": ["One of the potential's lowest adsorbed complexes reacted as DFT relaxed it, by this step or another, so there may be a way with no barrier."]}, "run_times": ["search for the lowest product with the learned potential PET-MAD and D3(BJ), 4 runs (98 to 104 atoms): 311 to 464 s each on 16 vCPUs (AMD EPYC).", "r²SCAN+rVV10 relaxation in VASP, with the learned potential PET-MAD choosing the steps, 10 runs (96 to 104 atoms): 295 to 1,915 s each on 32 vCPUs (AMD EPYC, Intel Xeon).", "r²SCAN+rVV10 single point in VASP, after a rough start in RPBE, 14 runs (96 to 104 atoms): 172 to 387 s each on 32 vCPUs (AMD EPYC, Intel Xeon).", "r²SCAN+rVV10 relaxation of a molecule in VASP, with the learned potential PET-MAD choosing the steps (2 atoms): 57 s on 8 vCPUs (AMD EPYC).", "r²SCAN+rVV10 single point of a molecule in VASP, after a rough start in RPBE (2 atoms): 91 s on 8 vCPUs (AMD EPYC).", "relaxations with the learned potential PET-MAD and D3(BJ) (102 atoms): 258 s on 8 vCPUs (Intel Xeon).", "search for the step's paths with the learned potential PET-MAD and D3(BJ) (104 atoms): 8,252 s on 16 vCPUs (AMD EPYC).", "starts for a second search with the learned potential PET-MAD and D3(BJ) (104 atoms): 455 s on 8 vCPUs (Intel Xeon).", "searches for saddles and their ends with a learned potential, and not DFT (104 atoms): 55 s on one shared H100.", "r²SCAN+rVV10 search for saddles and their ends in VASP, with the learned potential PET-MAD choosing the steps (104 atoms): 5,976 s on 32 vCPUs (AMD EPYC).", "rev-vdW-DF2 single point of a molecule in VASP, after a rough start in RPBE (2 atoms): 48 s on 8 vCPUs (AMD EPYC).", "RPBE single point of a molecule in VASP, after a rough start in RPBE (2 atoms): 26 s on 8 vCPUs (AMD EPYC).", "HSE06-D3(BJ) single point of a molecule in VASP, after a rough start in RPBE (2 atoms): 37 s on 8 vCPUs (AMD EPYC).", "rev-vdW-DF2 single point in VASP, after a rough start in RPBE, 5 runs (102 to 104 atoms): 198 to 297 s each on 16 vCPUs (AMD EPYC, Intel Xeon).", "RPBE single point in VASP, after a rough start in RPBE, 5 runs (102 to 104 atoms): 138 to 273 s each on 16 vCPUs (AMD EPYC, Intel Xeon).", "HSE06-D3(BJ) single point in VASP, after a rough start in RPBE, 5 runs (102 to 104 atoms): 544 to 728 s each on 32 vCPUs (AMD EPYC, Intel Xeon).", "r²SCAN+rVV10 force constants by finite differences in VASP (2 atoms): 359 s on 8 vCPUs (AMD EPYC).", "r²SCAN+rVV10 force constants by finite differences in VASP, 5 runs (102 to 104 atoms): 1,628 to 3,186 s each on 32 vCPUs (AMD EPYC, Intel Xeon)."]}